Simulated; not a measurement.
{"step": "C2H4* → 2 CH2*", "face": "Mo₃Si(110)", "about": "Part of a network of reactions for the thermal atomic layer deposition of Mo3Si on itself. The slab was cut from the crystal at rev-vdW-DF2's lattice (a = 4.891 Å), and is 6.7 Å thick, with its lowest 44% of atoms held and Si outermost. In rev-vdW-DF2 it had the lowest surface energy of 15 endings of 5 low-index faces that aren't polar, each in its smallest cell, at chemical potentials midway between those of the film's equilibria with its two neighbouring solids. In rev-vdW-DF2's tests of this slab with Cl, CO and an adatom, a finer k-mesh than the energies' moved an energy of adsorption by up to 0.008 eV (0.5%), a wider cell (where the site was the same) by 0.005 eV (0.3%), and more held layers by 0.05 eV (3.1%), where the percentages are of those energies' mean size.", "method": "Plane-wave PAW DFT in our DFT code. rev-vdW-DF2 made the structures and vibrations, from starts that learned potentials proposed, and r²SCAN+rVV10, optB88-vdW and RPBE are single points on those structures. optB88-vdW is close kin to rev-vdW-DF2, so their agreement shows little, and RPBE has no dispersion, so it binds large fragments too weakly. A star marks what is adsorbed. Each fragment is alone in its cell on a clean face, where a film that grows is crowded and rough. Energies are electronic, with no zero-point energy unless they say so. The slab is Mo48Si24, with its lowest 32 atoms held, in a cell of 1.35 nm² by 22.5 Å, with a dipole correction. Its k-mesh is 2×2 shifted for structures and 3×3 shifted for energies, which are extrapolated from a Gaussian smearing of 0.2 eV. Each energy had a search for lower electronic states. rev-vdW-DF2's also tested for a magnet, and the other methods have spin only where it found one. Wavenumbers are with the slab held still, so by the reduced mass the stretch of a bond to one of its atoms is too low, by up to about half where that atom is much the lighter. Reactants and products are each at their lowest found, and apart, from runs that aren't among those timed here. Free molecules and solids were relaxed in rev-vdW-DF2 too, in cells and meshes of their own, and each method has one cutoff for them and the slab. Atoms count as bonded within 1.22 times the sum of their covalent radii plus 0.1 Å, and hollows of different stacking aren't told apart.", "search": "The learned potential PET-MAD began 18 scans and 40 guesses with the bonds half made, and refined the lowest, which it also tried at 24 other places. Another learned potential climbed from 32 copies of the lowest tops. DFT tried 2 of the lowest paths, and a lower one may exist. Moves between sites and conformers are taken to be faster than the step. One calculator jumped between all these structures, which is the likely cause of any warning on its trajectory's energy.", "known_errors": ["Against 15 barriers of small molecules on Ru, Rh, Ir and NiAl, derived from measurements (three are those of functionals that match molecular beams, one of them RPBE), the mean absolute error was 0.41 eV (46% of the mean size) in rev-vdW-DF2, 0.50 (55%) in r²SCAN+rVV10, 0.35 (39%) in optB88-vdW and 0.16 (18%) in RPBE. On average rev-vdW-DF2 put the 7 from the gas 0.56 eV (77%) too low, the 5 splittings on the surface 0.29 eV (31%) too low and the 3 recombinations 0.28 eV (22%) too high. In rev-vdW-DF2, 29 differences between them of over 0.2 eV (0.87 on average) were 58% off, and 86% had the right sign. So rev-vdW-DF2 missed our pass mark (0.2 eV and 25%, with differences under 50% off and 85% right in sign). RPBE met it. Trends between faces are barely tested. No measured case had a halogen, a precursor or a large ligand, or was on Mo or a silicide.", "A random 162 steps were searched again on PET-MAD alone, about three times as hard and from another seed. In rev-vdW-DF2 its top was over 0.1 eV lower (about 14% of a typical barrier) in 24, and that much higher in 11. Only 10 of the lower ones were converged saddles that lead to the products, and those were at most 0.5 eV lower.", "As a test of the program alone, VASP made r²SCAN+rVV10 single points on the same structures for 1099 steps of smaller fragments without spin. Its barriers differed from our DFT code's by a mean 0.004 eV (0.6% of their mean size), and by at most 0.03."], "outcome": "The top is a saddle that was converged on DFT's forces, with a negative curvature along its mode. DFT relaxations from its two sides gave the structures before and after it. Those could stop at 0.05 eV/Å, so either may be a shelf and no true minimum.", "top_above_the_reactants_eV": {"rev-vdW-DF2": 0.91, "r²SCAN+rVV10": 0.95, "optB88-vdW": 0.94, "RPBE": 1.02, "range": "0.11 eV, 12% of their mean size (0.04 eV without RPBE)"}, "top_above_the_free_molecule_eV": {"rev-vdW-DF2": 0.1, "r²SCAN+rVV10": 0.08, "optB88-vdW": 0.18, "RPBE": 0.87, "range": "0.79 eV, 257% of their mean size (0.10 eV without RPBE)", "signs": "agree"}, "reaction_energy_eV": {"rev-vdW-DF2": 0.23, "r²SCAN+rVV10": 0.22, "optB88-vdW": 0.2, "RPBE": 0.29, "range": "0.09 eV, 38% of their mean size (0.03 eV without RPBE)", "signs": "agree"}, "rates": {"about": "By transition-state theory, at kT/h over the highest in free energy of the top and the two sides, with no tunnelling, diffusion or count of equivalent paths. Where two fragments meet, a constant is per site, and is to be multiplied by both coverages. The adsorbate's atoms vibrate harmonically on a rigid slab, with imaginary modes and those under 50 cm⁻¹ raised to that, which understates the entropy of what is loosely bound.", "°C": [200, 300, 400], "forward": {"rev-vdW-DF2_zero_point_change_to_the_top_eV": -0.07, "rev-vdW-DF2_prefactor_over_the_top_at_300_°C_per_s": "4.3e+12", "log10_rate_constant_per_s": {"rev-vdW-DF2": [3.6, 5.2, 6.4], "r²SCAN+rVV10": [3.2, 4.9, 6.1], "optB88-vdW": [3.3, 5.0, 6.2], "RPBE": [2.5, 4.3, 5.6], "range": [1.1, 0.9, 0.8], "range_without_RPBE": [0.4, 0.3, 0.3]}}, "backward": {"rev-vdW-DF2_zero_point_change_to_the_top_eV": 0.02, "rev-vdW-DF2_prefactor_over_the_top_at_300_°C_per_s": "8.7e+12", "log10_rate_constant_per_s": {"rev-vdW-DF2": [5.4, 6.7, 7.7], "r²SCAN+rVV10": [4.8, 6.3, 7.3], "optB88-vdW": [4.8, 6.2, 7.2], "RPBE": [4.9, 6.3, 7.3], "range": [0.6, 0.5, 0.5], "range_without_RPBE": [0.6, 0.5, 0.5]}}, "from_the_gas": {"about": "Of an ideal gas that is trapped at every collision, and then either leaves or takes this step, on 15 sites a nm².", "collisions_per_site_and_s_at_10_Pa": [15000.0, 14000.0, 13000.0], "log10_chance_per_collision": {"rev-vdW-DF2": [-5.0, -4.7, -4.5], "r²SCAN+rVV10": [-4.7, -4.5, -4.3], "optB88-vdW": [-5.8, -5.4, -5.1], "RPBE": [-13.2, -11.5, -10.3], "range": [8.5, 7.0, 6.0], "range_without_RPBE": [1.1, 0.9, 0.8]}}}, "in_rev-vdW-DF2": {"apart": {"C2H4*": "C to 1 Mo; C to 1 Mo and 1 Si", "CH2*": "C to 1 Mo and 1 Si"}, "along_the_path": {"before": {"eV_against_the_top_on_the_structures_mesh": -0.81, "parting_C1–C4_Å": 1.42, "bonded": "C to 1 Mo (×2)"}, "top": {"eV_against_the_top_on_the_structures_mesh": 0.0, "parting_C1–C4_Å": 2.06, "bonded": "C to 1 Mo and 1 Si (×2)"}, "after": {"eV_against_the_top_on_the_structures_mesh": -0.32, "parting_C1–C4_Å": 2.69, "bonded": "C to 1 Mo and 1 Si (×2)"}}, "at_the_top": {"bonds_to_the_slab_Å": {"C1–Si(s)": [1.97], "C1–Mo(s)": [2.29], "C4–Si(s)": [1.97], "C4–Mo(s)": [2.29]}, "own_bonds_Å": {"C1–H2": 1.09, "C1–H3": 1.1, "C4–H5": 1.09, "C4–H6": 1.1}, "bader_charge_e": -1.32, "bader_charges_e": {"C1": -0.76, "H2": 0.05, "H3": 0.05, "C4": -0.76, "H5": 0.05, "H6": 0.05}, "work_function_eV": {"clean": 4.7, "with_it": 4.47}, "d_band_centre_of_the_bonded_atoms_when_clean_eV": -0.28, "largest_move_of_a_slab_atom_Å": 0.15, "wavenumbers_cm-1": "471i 154 165 214 443 526 656 693 894 902 966 971 1318 1335 2972 2983 3061 3072", "structure_Å": "C1 0.00 0.00 1.41; H2 -0.34 -0.73 2.15; H3 0.59 0.81 1.86; C4 -1.68 1.19 1.41; H5 -2.26 0.63 2.15; H6 -1.12 2.02 1.86; Mo(s) -1.16 0.14 -0.56; Si(s) 1.19 -0.80 0.06; Si(s) -2.83 2.05 0.06"}}, "notes": ["No barrier was sought between the gas and its adsorbed state."], "run_times": ["a search for a fragment's poses with the learned potential PET-MAD (78 atoms): 114 s on 16 vCPUs (AMD EPYC).", "a search for a step's saddles with the learned potential PET-MAD (78 atoms): 309 s on 16 vCPUs (AMD EPYC).", "rev-vdW-DF2 search for a saddle and its ends in our DFT code, with the learned potential PET-MAD choosing the steps (78 atoms): 539 s on 16 vCPUs (AMD EPYC).", "rev-vdW-DF2 relaxation of a slab in our DFT code (72 atoms): 31 s on 16 vCPUs (AMD EPYC).", "rev-vdW-DF2 single point on a slab in our DFT code, with a search for lower electronic states, 3 runs (72 to 78 atoms): 19 to 259 s each on 16 vCPUs (AMD EPYC).", "r²SCAN+rVV10 single point on a slab in our DFT code, with a search for lower electronic states, 2 runs (72 to 78 atoms): 95 to 345 s each on 16 vCPUs (AMD EPYC, Intel Xeon).", "optB88-vdW single point on a slab in our DFT code, with a search for lower electronic states, 2 runs (72 to 78 atoms): 30 to 58 s each on 16 vCPUs (AMD EPYC).", "RPBE single point on a slab in our DFT code, with a search for lower electronic states, 2 runs (72 to 78 atoms): 39 to 50 s each on 16 vCPUs (AMD EPYC).", "searches for saddles and their ends with a learned potential, and not DFT (78 atoms): 5 s on one shared H100.", "rev-vdW-DF2 force constants of an adsorbate by finite differences in our DFT code (78 atoms): 1,453 s on 16 vCPUs (Intel Xeon)."]}